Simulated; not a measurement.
{"formula": "Ni24Pt5", "space_group": "I-43m", "property": "Bader charges", "method": {"name": "r²SCAN, with Bader's analysis of the density", "program": "our DFT code", "known_error": "In our tests on over 100 crystals, our DFT code's and VASP's mean charges of an element differed by 0.01 e in the median, and by about 0.3 e at most, in perchlorates, where our DFT code's match a calculation with all the electrons."}, "notes": ["Sites are numbered by element in the order of the structure's list, and are given only where an element's atoms differ by 0.05 e or more.", "A Bader charge is not an oxidation state: in a salt it's usually smaller, and in an alloy it also counts how the atoms share the space.", "Our own script averages the atoms' charges, and gives any maximum of the density on a bond between two like atoms of a non-metal or metalloid to those atoms.", "Electrons between the atoms, as in an electride, count as an atom's unless the density has a maximum there.", "The values leave out spin–orbit coupling.", "The remaining notes are on the crystal's structure and ground state.", "r²SCAN can give a metal moments that are too large, or that the real one lacks, and can choose the wrong order."], "structure": {"cell": {"a": 8.732}, "sites": [["Ni", "24g", 0.092, 0.092, 0.2842], ["Ni", "24g", 0.1368, 0.1368, 0.5393], ["Pt", "2a", 0, 0, 0], ["Pt", "8c", 0.3131, 0.3131, 0.3131]], "relaxed_in": "r²SCAN", "starting_structure": "a calculated one from the Alexandria database"}, "values": {"mean_charges_e": {"Ni": 0.11, "Pt": -0.54}, "charges_of_unlike_sites_e": {"Pt1": -0.44, "Pt2": -0.56}, "mean_basin_volumes_Å3": {"Ni": 10.4, "Pt": 16.7}}, "ground_state": {"method": "r²SCAN", "program": "our DFT code", "energy_above_hull_meV_per_atom": 73, "magnetic_order": "ferromagnetic"}, "run_times": {"this_property": ["Our DFT code, r²SCAN single point with Bader charges (29 atoms, 7×7×7 k-mesh, spin-polarised): 2.8 min on 16 vCPUs (Intel Xeon)."]}}